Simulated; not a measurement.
{"formula": "Sc4Au3Ge", "space_group": "R-3m", "property": "relaxed structure and formation energy", "method": {"name": "r²SCAN", "program": "our DFT code", "known_error": "On alloys and other crystals with few anions or none in our tests, it missed measured formation enthalpies by 0.05 eV per atom and volumes by 1.5% on average. Its competing phases and elements may have used any of our builds. Put on one zero, their energies agreed within 0.13 meV per atom in nine of ten, but about one magnetic run in fifty ended in another state."}, "notes": ["A learned potential took the relaxation's first steps, and DFT finished it. No distortion of lower symmetry was looked for, except any that an order of spins or orbitals brings, so the crystal may be unstable against one.", "The values with spin–orbit coupling rest on a further run, with no atom moved. All the others leave it out. In our tests on six compounds, our DFT code and VASP differed by 0.01 eV per atom on average in the coupling's effect on the formation energy.", "The hull is built from a list of measured and predicted phases of these elements, in the same method. Most of those were relaxed by a learned potential and then loosely by DFT, which in a few left the potential's cell as it was.", "In our tests the cohesive energies of 22 transition metals missed by 0.4 eV per atom on average, and a compound carries its elements' errors in proportion.", "The states at the Fermi level are averaged over about 0.1 eV.", "A label such as Sc1 counts that element's sites, in the structure's order.", "The formation energy is relative to hcp Sc (ferromagnetic in r²SCAN, unlike the real metal; the moments lower that metal by about 40 meV per Sc atom), fcc Au and diamond Ge.", "Our list of phases has no other structure of this formula, so none was compared."], "structure": {"cell": {"a": 4.752, "c": 23.733}, "sites": [["Sc", "6c", 0, 0, 0.1261], ["Sc", "6c", 0, 0, 0.3773], ["Au", "3a", 0, 0, 0], ["Au", "6c", 0, 0, 0.2595], ["Ge", "3b", 0, 0, 0.5]], "relaxed_in": "r²SCAN", "before_relaxation": {"source": "a calculated one from the Alexandria database", "space_group": "R-3m", "cell": {"a": 4.794, "c": 23.682}, "sites": [["Sc", "6c", 0, 0, 0.1265], ["Sc", "6c", 0, 0, 0.3766], ["Au", "3a", 0, 0, 0], ["Au", "6c", 0, 0, 0.2557], ["Ge", "3b", 0, 0, 0.5]]}}, "values": {"formation_energy_eV_per_atom": -0.826, "energy_above_hull_meV_per_atom": 57, "cohesive_energy_eV_per_atom": 4.61, "band_gap_eV": 0.0, "states_at_fermi_level_per_eV_per_atom": 0.5, "unenhanced_sommerfeld_coefficient_mJ_per_K2_per_mol_of_atoms": 1.18, "density_g_per_cm3": 9.05, "volume_Å3_per_atom": 19.34, "magnetic_order": "none", "formation_energy_with_spin_orbit_eV_per_atom": -0.849, "band_gap_with_spin_orbit_eV": 0.0, "states_at_fermi_level_with_spin_orbit_per_eV_per_atom": 0.52, "dimensions_of_bonding": 3, "is_polar": false, "nearest_neighbours_Å": {"Sc–Au": 2.8, "Sc–Ge": 2.91}, "neighbours": {"Sc1": "3 Ge at 2.91 Å, 5 Au (1 at 2.99, 3 at 3.01 and 1 at 3.17 Å) and 6 Sc (3 at 3.35 and 3 at 3.37 Å)", "Sc2": "7 Au (1 at 2.80, 3 at 2.83 and 3 at 2.94 Å), 1 Ge at 2.91 Å and 6 Sc (3 at 3.37 and 3 at 3.45 Å)", "Au1": "8 Sc (6 at 2.94 and 2 at 2.99 Å) and 6 Au at 3.26 Å", "Au2": "8 Sc at 2.80 to 3.17 Å and 3 Au at 3.26 Å", "Ge": "8 Sc at 2.91 Å [cube]"}, "shortest_distances_of_other_pairs_Å": {"Au–Ge": 3.52}, "lowest_mixture_of_other_formulas": [{"formula": "ScAu", "space_group": "Cmcm", "share_of_atoms": 0.417, "formation_energy_eV_per_atom": -0.86, "structure_is_by_analogy": true}, {"formula": "Sc5Ge3", "space_group": "P6_3/mcm", "share_of_atoms": 0.333, "formation_energy_eV_per_atom": -0.919, "structure_is_from": "the Materials Project"}, {"formula": "ScAu2", "space_group": "I4/mmm", "share_of_atoms": 0.25, "formation_energy_eV_per_atom": -0.874, "structure_is_from": "the Materials Project"}], "energy_above_that_mixture_meV_per_atom": 57}, "notes_on_the_results": {"notes": ["The ScAu in the mixture lies 5 meV per atom below a measured form, which is in space group Pm-3m (COD 1510291).", "No lower state came from starting with parallel or opposed spins."]}, "run_times": {"relaxation_and_ground_state": ["The learned potential PET-MAD, first guess at the structure, which DFT may not use (8 atoms): 17 s on 4 vCPUs (AMD EPYC).", "Our DFT code, r²SCAN single point, 10 runs: from 8 s (8 atoms, 242 k-points, light settings) to 26 s (16 atoms, 121 k-points, spin-polarised, light settings) on 4 vCPUs, summing to 2.6 min.", "Our DFT code, r²SCAN single point, 2 runs (16 atoms, 128 k-points, spin-polarised, light settings): 17 to 18 s each on 16 vCPUs (AMD EPYC).", "Our DFT code, r²SCAN relaxation (8 atoms, 256 k-points, 5 steps): 21 s on 4 vCPUs (AMD EPYC).", "Our DFT code, r²SCAN single point with band energies (8 atoms, 256 k-points, bands at 154 k-points): 20 s on 4 vCPUs (AMD EPYC).", "Our DFT code, r²SCAN single point with density of states (8 atoms, 108 k-points, 864-point k-mesh for the density of states): 14 s on 4 vCPUs (AMD EPYC).", "Our DFT code, r²SCAN+SOC single point with density of states (8 atoms, 108 k-points, 864-point k-mesh for the density of states): 16 s on 16 vCPUs (AMD EPYC).", "Together these used 29 vCPU-minutes."]}}